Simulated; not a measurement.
{"formula": "Rb2CaNpO6", "space_group": "Fm-3m", "property": "magnetic ground state among collinear orders", "method": {"name": "r²SCAN", "program": "dft", "known_error": "On oxides and halides that come out as metals without a U in our tests, it told rightly whether a magnet has a net moment or is an antiferromagnet in 25 of 44, and gave moments to 32 of 38 that have no magnetic order."}, "notes": ["The moments are spins alone, and a site's is that within a sphere whose radius is about 0.4 of its atom's shortest bond.", "The values with spin–orbit coupling rest on a further run, with no atom moved and the spins started along c. All the others leave it out.", "Without a U, r²SCAN can turn an insulating oxide or halide with moments into a metal.", "r²SCAN can give a metal moments that are too large, or that the real one lacks, and can choose the wrong order."], "caution": "Some of these results are doubtful; see the notes after them.", "structure": {"cell": {"a": 8.666}, "sites": [["Rb", "8c", 0.25, 0.25, 0.25], ["Ca", "4a", 0, 0, 0], ["Np", "4b", 0.5, 0.5, 0.5], ["O", "24e", 0.2703, 0, 0]], "relaxed_in": "r²SCAN", "starting_structure": "a calculated one from the Alexandria database"}, "values": {"magnetic_order": "ferromagnetic", "kind_of_order_is_decided_in_this_method": false, "net_moment_μB_per_formula_unit": 1.0, "magnetisation_T": 0.072, "site_moments_μB": {"O": 0.16}, "spin_polarisation_at_fermi_level_percent": -100, "whole_band_gap_of_the_insulating_spin_eV": 1.54, "with_spin_orbit": {"sizes_of_spin_moments_μB": {"O": 0.1}, "net_spin_moment_μB_per_formula_unit": 0.74}, "without_it_on_the_same_k_points": {"sizes_of_spin_moments_μB": {"O": 0.16}, "net_spin_moment_μB_per_formula_unit": 1.0}, "list_of_orders": [{"order": "parallel spins", "energy_meV_per_magnetic_atom": 0}, {"order": "no moments", "energy_meV_per_magnetic_atom": 9.8}]}, "ground_state": {"method": "r²SCAN", "program": "dft", "energy_above_hull_meV_per_atom": 90}, "notes_on_the_results": {"notes": ["By their coarse meshes of k-points, the list's energies can be several meV off.", "The polarisation is averaged over about 0.1 eV, and is negative since it favours the minority spin.", "The magnetic order is undecided, since a rougher run with opposed spins, which are slight within the atomic spheres, ended near or below parallel spins and wasn't followed up. The values are for the lowest of the other states.", "No state is clearly lower than this one, of those found from 11 collinear starts. The list's distances and energies, per O, are from rougher runs with fewer k-points, on the structure relaxed from parallel spins. With the full k-points, and relaxed only where that promised a gain, the best other state lies 9.7 meV per O higher. One rougher run, whose opposed spins are slight within the atomic spheres, ended 3.8 meV per O above parallel spins, and isn't counted among the other states. So parallel spins may lead by less or not at all.", "It is a half-metal, with its gap in the majority spin."]}}